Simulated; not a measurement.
{"formula": "VFeZn", "space_group": "P3m1", "property": "relaxed structure and formation energy", "method": {"name": "r²SCAN", "program": "dft", "known_error": "On magnetic metals in our tests, it missed measured formation enthalpies by 0.08 eV per atom and volumes by 2% on average. Its competing phases and elements may have used any of our builds. Put on one zero, their energies agreed within 0.13 meV per atom in nine of ten, but about one magnetic run in fifty ended in another state."}, "notes": ["A learned potential took the relaxation's first steps, and DFT finished it. No distortion of lower symmetry was looked for, except any that an order of spins or orbitals brings, so the crystal may be unstable against one.", "The hull is built from a list of measured and predicted phases of these elements, in the same method. Most of those were relaxed by a learned potential and then loosely by DFT, which in a few left the potential's cell as it was.", "In our tests the cohesive energies of 22 transition metals missed by 0.4 eV per atom on average, and a compound carries its elements' errors in proportion.", "The states at the Fermi level are averaged over about 0.1 eV.", "The formation energy is relative to bcc V, ferromagnetic bcc Fe and hcp Zn.", "Our list of phases has no other structure of this formula, so none was compared.", "r²SCAN puts the magnetic metals Cr, Fe and Co too low in energy beside many of their compounds, so one that has been made can seem unstable, most of all where that element is among its competing phases. In our tests, the formation energies of CoSb, Co₂P, Zr₂Co, HfCo₂, FeGe, FeSi and Cr₃Si lay about 0.1 to 0.2 eV per atom above measured ones, but those of Pt's alloys with Cr or Fe (CrPt₃, FePt, FePt₃ and Fe₃Pt) lay about as far below.", "r²SCAN can give a metal moments that are too large, or that the real one lacks, and can choose the wrong order."], "structure": {"cell": {"a": 4.188, "c": 2.509}, "sites": [["V", "1a", 0, 0, 0], ["Fe", "1b", "1/3", "2/3", 0.2702], ["Zn", "1c", "2/3", "1/3", 0.5793]], "relaxed_in": "r²SCAN", "before_relaxation": {"source": "a calculated one from the Alexandria database", "space_group": "P3m1", "cell": {"a": 4.157, "c": 2.52}, "sites": [["V", "1a", 0, 0, 0], ["Fe", "1b", "1/3", "2/3", 0.2525], ["Zn", "1c", "2/3", "1/3", 0.586]]}}, "values": {"formation_energy_eV_per_atom": -0.029, "energy_above_hull_meV_per_atom": 94, "cohesive_energy_eV_per_atom": 3.63, "band_gap_eV": 0.0, "states_at_fermi_level_per_eV_per_atom": 0.53, "unenhanced_sommerfeld_coefficient_mJ_per_K2_per_mol_of_atoms": 1.24, "density_g_per_cm3": 7.5, "volume_Å3_per_atom": 12.7, "magnetic_order": "ferrimagnetic", "kind_of_order_is_decided_in_this_method": true, "net_moment_μB_per_formula_unit": 1.09, "dimensions_of_bonding": 3, "is_polar": true, "nearest_neighbours_Å": {"Fe–Fe": 2.51, "V–V": 2.51, "Zn–Zn": 2.51}, "neighbours": {"V": "2 V at 2.51 Å, 6 Fe (3 at 2.51 and 3 at 3.03 Å) and 6 Zn (3 at 2.64 and 3 at 2.82 Å)", "Fe": "2 Fe at 2.51 Å, 6 V (3 at 2.51 and 3 at 3.03 Å) and 6 Zn (3 at 2.54 and 3 at 2.97 Å)", "Zn": "2 Zn at 2.51 Å, 6 Fe (3 at 2.54 and 3 at 2.97 Å) and 6 V (3 at 2.64 and 3 at 2.82 Å)"}, "lowest_mixture_of_other_formulas": [{"formula": "VFe2", "space_group": "I4/mmm", "share_of_atoms": 0.5, "formation_energy_eV_per_atom": -0.127, "structure_is_by_analogy": true}, {"formula": "VZn2", "space_group": "I4/mmm", "share_of_atoms": 0.5, "formation_energy_eV_per_atom": -0.12, "structure_is_from": "Alexandria"}], "energy_above_that_mixture_meV_per_atom": 94}, "run_times": {"relaxation_and_ground_state": ["The learned potential PET-OMat, first guess at the structure, which DFT may not use (3 atoms): 8 s on 4 vCPUs (AMD EPYC).", "r²SCAN single point (3 atoms, 243 k-points, spin-polarised): 15 s on 4 vCPUs (Intel Xeon).", "r²SCAN relaxation (3 atoms, 1,125 k-points, spin-polarised, 7 steps): 43 s on 4 vCPUs (Intel Xeon).", "r²SCAN relaxation, 4 runs (spin-polarised): from 8 s (6 atoms, 486 k-points, 7 steps) to 46 s (6 atoms, 560 k-points, 12 steps) on 16 vCPUs (Intel Xeon), summing to 1.9 min.", "r²SCAN single point, 6 runs (light settings): from 10 s (3 atoms, 1,440 k-points) to 22 s (6 atoms, 800 k-points, spin-polarised) on 4 vCPUs (Intel Xeon), summing to 1.9 min.", "r²SCAN single point, 6 runs (spin-polarised): from 8 s (6 atoms, 720 k-points, light settings) to 15 s (6 atoms, 3,159 k-points) on 16 vCPUs (Intel Xeon), summing to 67 s.", "r²SCAN single point with band energies (3 atoms, 6,318 k-points, bands at 626 k-points, spin-polarised): 11 s on 16 vCPUs (AMD EPYC).", "Together these used 63 vCPU-minutes."]}}